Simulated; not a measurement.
{"material": "amorphous SiO₂/largely crystalline HfO₂ with an oxide layer of 50% Po and 50% Ti", "family": "dipole layers between amorphous silica and largely crystalline hafnia", "design": {"dopant": "Po", "codopant": "Ti", "share": 50}, "added_cations_1e14_per_cm2": {"Po": 3.63, "Ti": 3.63}, "method": "Learned potentials made this structure. NEP89 quenched the two films, and PET-MAD relaxed them, and then, with every mass set to 25 u, melted the middle of the stack at 5000 K, held it at 3200 K for 4.5 ps, cooled it to 1400 K in 9 ps and then to 100 K, and relaxed it. r²SCAN at 500 eV (PAW, Γ point, dipole correction) then relaxed it for up to 12 steps, towards 0.12 eV/Å. Atoms tagged 0 stayed where the potentials put them, and those tagged 2 moved as one body. The undoped stacks' and crystalline oxides' values were calculated beforehand in the DFT code, with the same PAW files. A threshold shift is the vacuum step of a blank, which is the same stack with a layer of HfO₂, less this stack's.", "check_against_measurements": "This method missed its check: for six elements, differences between mean shifts were 0.32 V off, where 0.25 was allowed and predicting no change gives 0.44. That supports a large change's direction, and not its size. The other quantities are unchecked. No measured shift was compared for Po. Measured with Ti alone, in other stacks: about +0.25 V for 1 nm of its oxide (Maeng et al., Applied Physics Letters 96, 082905, 2010).", "limits": "There is no silicon channel, gate metal or fixed charge, and the layer was put at the interface by hand. The potentials have no explicit long-range electrostatics. PET-MAD's energies favour large dipoles more than r²SCAN's do, so it probably exaggerates differences between layers. The slab's free faces can set its gap. The melt's height is fixed by an assumed volume for each oxide, which the added thickness mostly repeats.", "note": "This is one small glass. Its step scatters from glass to glass by 0.6 to 1.2 V, depending on the layer, so only the mean of many is a prediction. A state's shares are as the DFT code divides it among the atoms, and another division would give other shares.", "zero_of_the_shifts": "The blank only adds HfO₂ to HfO₂, which should shift nothing, yet its vacuum step lies 0.26 ± 0.05 V from that of the stack with no layer, for an unknown cause. So the zero of these shifts is unsure by about that much, and those from the blank were mostly more negative than the measured ones.", "threshold_shift_of_all_cells_V": {"mean": -0.823, "standard_error": 0.069, "cells": 125, "mean_from_the_stack_with_no_layer": -0.55}, "r2SCAN": {"vacuum_step_hafnia_less_silica_eV": 0.53, "slab_gap_eV": 2.243, "highest_filled_state_shares": {"Si": 0.0, "O": 0.95, "Hf": 0.05, "Po": 0.0, "Ti": 0.0}, "lowest_empty_state_shares": {"Si": 0.01, "O": 0.36, "Hf": 0.04, "Po": 0.34, "Ti": 0.26}, "threshold_shift_V": -2.13, "largest_force_left_eV_per_angstrom": 0.077, "dopants": {"Po": {"effective_coordination_number": 4.08, "oxygen_bond_angstrom": 2.116, "share_of_its_oxygens_on_Si": 0.0, "share_of_its_oxygens_on_Hf": 0.55}, "Ti": {"effective_coordination_number": 4.35, "oxygen_bond_angstrom": 1.889, "share_of_its_oxygens_on_Si": 0.11, "share_of_its_oxygens_on_Hf": 0.83}}, "Si_O_Si_bridges": 42, "oxygens_on_one_Si": 12, "O_O_bonds": 0}, "structure_from_the_learned_potentials": {"cell_angstrom": [10.5, 10.5, 29.0], "elements": "Si Si Si Si O Si O O O O O O O O Si O Si O O O O Si Si O Si O Si Si O Si O Si O O Si O O Si Si O Si O O O Si O Si O O O O O O O O Si O O O Si O O O O O O Si O O O Si O O O O Hf Hf Hf O O Hf O Hf O Hf O O Hf O O Hf Hf O O Hf Hf O O Hf Hf O O O O Hf O O Hf O Hf O O Hf O O O O O O O Hf O O O O Hf Hf O O O O O Hf Hf O O O O O O O O Hf Hf Po Po O Po Ti Ti O O O O O O O Ti Po O Ti O O O O O O O", "tags": "101101010100101010011001100100000010100100011100110111110010110101011110122222222111122111122121111111221112212121212212111211212211122212122222111111111111111111111111", "positions_angstrom": [[4.208, 4.392, 19.054], [0.029, 0.477, 6.191], [4.147, 1.16, 11.025], [1.379, 0.958, 9.799], [0.359, 4.674, 5.552], [9.076, 1.63, 10.447], [9.82, 3.483, 7.574], [8.705, 0.113, 9.802], [0.684, 6.24, 7.761], [7.458, 7.227, 14.874], [0.181, 1.954, 5.539], [3.672, 9.9, 7.843], [0.188, 7.432, 10.002], [10.15, 7.222, 5.563], [4.371, 3.85, 9.471], [7.643, 7.976, 5.641], [10.354, 6.076, 9.131], [6.54, 6.491, 7.439], [8.519, 3.264, 5.271], [2.773, 1.836, 15.136], [1.49, 8.684, 12.079], [5.299, 6.483, 8.451], [2.772, 0.63, 7.242], [4.498, 1.17, 12.6], [9.646, 1.034, 13.437], [7.267, 3.893, 7.493], [9.726, 9.904, 8.712], [1.738, 4.77, 10.894], [4.418, 3.445, 7.942], [9.18, 8.419, 6.067], [9.658, 9.838, 5.392], [4.358, 3.107, 6.372], [4.987, 6.878, 5.36], [2.139, 1.494, 8.47], [10.158, 6.152, 14.565], [1.559, 10.446, 6.399], [3.183, 7.092, 17.299], [0.732, 6.16, 6.131], [6.57, 6.749, 5.85], [5.213, 7.989, 9.074], [3.713, 6.039, 6.023], [9.44, 8.628, 7.686], [3.912, 6.239, 7.627], [4.778, 2.553, 10.389], [4.105, 9.175, 9.253], [2.228, 6.325, 11.17], [8.556, 4.02, 8.448], [9.779, 0.637, 7.636], [4.716, 10.322, 10.255], [10.208, 7.247, 13.3], [2.232, 6.563, 5.63], [0.172, 1.901, 10.251], [5.302, 5.243, 9.572], [8.683, 1.176, 14.72], [8.372, 2.938, 9.709], [0.598, 8.645, 13.463], [7.074, 5.351, 5.2], [8.817, 5.601, 8.771], [8.831, 1.466, 12.045], [9.993, 3.36, 5.962], [0.361, 4.85, 10.064], [2.525, 0.989, 10.936], [3.708, 4.437, 5.675], [0.697, 9.982, 9.455], [3.584, 1.677, 6.283], [1.721, 4.027, 12.281], [7.146, 3.866, 5.868], [2.864, 4.183, 9.898], [2.789, 8.464, 9.856], [10.108, 9.939, 13.36], [1.629, 7.788, 10.745], [5.812, 2.971, 5.638], [7.564, 5.75, 20.053], [0.632, 6.784, 23.747], [7.636, 6.783, 23.74], [4.135, 0.164, 22.269], [5.884, 2.829, 23.37], [7.635, 0.166, 22.271], [5.885, 4.3, 21.977], [9.387, 6.828, 21.784], [9.384, 2.829, 23.376], [0.446, 0.022, 20.148], [1.625, 3.439, 14.249], [5.455, 4.997, 18.176], [9.156, 10.087, 19.337], [5.886, 6.827, 21.784], [9.385, 4.3, 21.986], [7.097, 4.415, 14.9], [6.044, 1.248, 17.618], [4.024, 5.539, 20.195], [8.145, 7.876, 16.654], [7.635, 5.414, 22.267], [7.631, 3.977, 23.797], [0.787, 5.855, 20.21], [0.635, 5.416, 22.272], [1.134, 8.213, 16.853], [1.498, 2.039, 18.543], [1.995, 8.781, 18.86], [0.903, 3.946, 18.12], [2.348, 0.268, 19.423], [4.84, 0.253, 15.19], [6.186, 2.649, 14.566], [2.381, 1.58, 21.787], [2.384, 9.552, 21.986], [7.564, 4.387, 18.426], [10.001, 7.291, 15.778], [8.411, 6.172, 17.629], [0.633, 0.167, 22.273], [5.886, 1.577, 21.787], [7.856, 1.327, 16.49], [2.381, 6.831, 21.789], [5.195, 7.393, 12.14], [4.135, 5.415, 22.268], [3.583, 6.64, 13.988], [4.136, 6.781, 23.743], [2.765, 4.691, 18.332], [9.384, 9.551, 21.981], [4.136, 3.974, 23.795], [7.461, 0.262, 20.144], [5.886, 9.549, 21.98], [5.868, 1.554, 19.713], [7.194, 2.962, 19.621], [6.253, 7.496, 17.651], [0.634, 1.534, 23.748], [9.092, 0.948, 17.91], [9.522, 6.57, 19.345], [2.384, 2.828, 23.373], [0.803, 6.477, 17.974], [7.633, 9.225, 23.797], [0.632, 9.226, 23.798], [3.238, 0.53, 17.559], [4.197, 0.257, 20.145], [2.486, 6.829, 19.378], [2.383, 8.079, 23.374], [4.135, 9.224, 23.797], [0.635, 3.977, 23.8], [9.606, 4.375, 18.842], [7.635, 1.534, 23.746], [4.655, 7.948, 19.64], [4.134, 1.532, 23.742], [2.385, 4.301, 21.984], [9.384, 1.58, 21.79], [5.885, 8.077, 23.37], [9.384, 8.078, 23.37], [7.22, 7.481, 12.892], [4.349, 5.365, 12.652], [0.406, 2.009, 13.637], [5.142, 9.918, 17.025], [4.89, 6.587, 16.787], [4.548, 1.928, 14.278], [4.86, 8.181, 15.587], [1.0, 5.301, 14.72], [5.57, 5.365, 15.666], [7.739, 3.421, 16.614], [6.424, 5.331, 13.086], [7.972, 8.245, 19.686], [0.894, 10.296, 16.664], [1.765, 1.33, 16.678], [4.257, 8.705, 13.698], [0.896, 3.131, 16.316], [6.273, 7.376, 19.836], [6.314, 9.22, 13.421], [9.744, 8.53, 18.005], [8.931, 5.107, 14.393], [7.292, 9.768, 16.535], [3.763, 3.72, 13.959], [1.584, 8.56, 14.752], [4.365, 2.898, 19.516]]}, "structure_after_r2SCAN": {"cell_angstrom": [10.5, 10.5, 29.0], "elements": "Si Si Si Si O Si O O O O O O O O Si O Si O O O O Si Si O Si O Si Si O Si O Si O O Si O O Si Si O Si O O O Si O Si O O O O O O O O Si O O O Si O O O O O O Si O O O Si O O O O Hf Hf Hf O O Hf O Hf O Hf O O Hf O O Hf Hf O O Hf Hf O O Hf Hf O O O O Hf O O Hf O Hf O O Hf O O O O O O O Hf O O O O Hf Hf O O O O O Hf Hf O O O O O O O O Hf Hf Po Po O Po Ti Ti O O O O O O O Ti Po O Ti O O O O O O O", "tags": "101101010100101010011001100100000010100100011100110111110010110101011110122222222111122111122121111111221112212121212212111211212211122212122222111111111111111111111111", "positions_angstrom": [[4.112, 4.496, 18.942], [0.029, 0.477, 6.191], [4.114, 1.185, 11.018], [1.358, 0.97, 9.793], [0.359, 4.674, 5.552], [9.039, 1.628, 10.425], [9.82, 3.483, 7.574], [8.691, 0.098, 9.786], [0.684, 6.24, 7.761], [7.359, 7.286, 14.79], [0.181, 1.954, 5.539], [3.672, 9.9, 7.843], [0.156, 7.458, 9.978], [10.15, 7.222, 5.563], [4.363, 3.875, 9.462], [7.643, 7.976, 5.641], [10.346, 6.088, 9.125], [6.54, 6.491, 7.439], [8.519, 3.264, 5.271], [2.69, 1.918, 15.075], [1.469, 8.755, 12.031], [5.299, 6.483, 8.451], [2.772, 0.63, 7.242], [4.452, 1.192, 12.587], [9.567, 1.093, 13.404], [7.267, 3.893, 7.493], [9.726, 9.904, 8.712], [1.725, 4.798, 10.866], [4.418, 3.445, 7.942], [9.18, 8.419, 6.067], [9.658, 9.838, 5.392], [4.358, 3.107, 6.372], [4.987, 6.878, 5.36], [2.139, 1.494, 8.47], [10.095, 6.252, 14.473], [1.559, 10.446, 6.399], [3.097, 7.236, 17.185], [0.732, 6.16, 6.131], [6.57, 6.749, 5.85], [5.214, 7.997, 9.066], [3.713, 6.039, 6.023], [9.44, 8.628, 7.686], [3.912, 6.239, 7.627], [4.734, 2.577, 10.384], [4.099, 9.176, 9.253], [2.166, 6.356, 11.171], [8.556, 4.02, 8.448], [9.779, 0.637, 7.636], [4.678, 10.346, 10.245], [10.146, 7.349, 13.207], [2.232, 6.563, 5.63], [0.134, 1.897, 10.222], [5.317, 5.247, 9.563], [8.577, 1.218, 14.656], [8.346, 2.938, 9.688], [0.553, 8.73, 13.406], [7.074, 5.351, 5.2], [8.817, 5.601, 8.771], [8.755, 1.496, 12.006], [9.993, 3.36, 5.962], [0.346, 4.856, 10.04], [2.491, 1.014, 10.931], [3.708, 4.437, 5.675], [0.698, 9.986, 9.443], [3.584, 1.677, 6.283], [1.71, 4.014, 12.219], [7.146, 3.866, 5.868], [2.862, 4.262, 9.852], [2.782, 8.452, 9.832], [10.064, 10.019, 13.289], [1.6, 7.821, 10.726], [5.812, 2.971, 5.638], [7.454, 5.867, 19.941], [0.534, 6.902, 23.632], [7.537, 6.901, 23.625], [4.037, 0.282, 22.154], [5.786, 2.947, 23.255], [7.536, 0.284, 22.156], [5.786, 4.418, 21.862], [9.289, 6.946, 21.669], [9.286, 2.946, 23.262], [0.35, 0.132, 20.027], [1.549, 3.509, 14.206], [5.35, 5.071, 18.032], [9.054, 10.19, 19.255], [5.788, 6.945, 21.669], [9.287, 4.418, 21.871], [7.036, 4.528, 14.83], [5.912, 1.33, 17.528], [3.968, 5.659, 20.07], [8.057, 7.968, 16.581], [7.537, 5.532, 22.152], [7.532, 4.094, 23.682], [0.688, 5.96, 20.088], [0.537, 5.534, 22.158], [1.052, 8.289, 16.795], [1.424, 2.16, 18.446], [1.876, 8.86, 18.771], [0.807, 4.09, 18.028], [2.249, 0.385, 19.35], [4.765, 0.324, 15.136], [6.108, 2.754, 14.492], [2.283, 1.698, 21.672], [2.285, 9.67, 21.871], [7.465, 4.485, 18.34], [9.916, 7.388, 15.679], [8.296, 6.266, 17.521], [0.534, 0.284, 22.158], [5.788, 1.695, 21.672], [7.719, 1.406, 16.418], [2.283, 6.949, 21.674], [5.161, 7.447, 12.112], [4.036, 5.533, 22.153], [3.516, 6.761, 13.921], [4.038, 6.899, 23.628], [2.678, 4.814, 18.223], [9.286, 9.669, 21.866], [4.037, 4.092, 23.68], [7.353, 0.367, 20.02], [5.787, 9.667, 21.865], [5.777, 1.667, 19.624], [7.1, 3.076, 19.531], [6.138, 7.588, 17.54], [0.536, 1.652, 23.633], [8.974, 1.038, 17.808], [9.414, 6.664, 19.26], [2.286, 2.946, 23.258], [0.717, 6.528, 17.838], [7.535, 9.343, 23.682], [0.533, 9.344, 23.683], [3.118, 0.554, 17.47], [4.114, 0.36, 20.019], [2.399, 6.938, 19.307], [2.285, 8.197, 23.259], [4.037, 9.341, 23.682], [0.537, 4.095, 23.685], [9.504, 4.499, 18.74], [7.537, 1.652, 23.631], [4.544, 8.07, 19.5], [4.036, 1.65, 23.627], [2.286, 4.419, 21.869], [9.286, 1.698, 21.675], [5.787, 8.195, 23.255], [9.285, 8.196, 23.255], [7.154, 7.557, 12.822], [4.297, 5.442, 12.671], [0.3, 2.1, 13.596], [5.043, 9.979, 16.988], [4.791, 6.653, 16.713], [4.482, 1.999, 14.261], [4.802, 8.29, 15.524], [0.944, 5.399, 14.596], [5.474, 5.471, 15.522], [7.644, 3.512, 16.528], [6.376, 5.359, 12.981], [7.84, 8.36, 19.557], [0.773, 10.4, 16.576], [1.66, 1.417, 16.618], [4.247, 8.817, 13.673], [0.813, 3.252, 16.232], [6.161, 7.494, 19.777], [6.282, 9.309, 13.331], [9.652, 8.603, 17.928], [8.873, 5.205, 14.288], [7.178, 9.843, 16.481], [3.696, 3.805, 13.926], [1.533, 8.653, 14.691], [4.263, 3.005, 19.4]]}, "run_times": ["melt and quench of 2 cells with the learned potential PET-MAD, 64 runs (168 atoms): 2,137 to 4,847 s each on 4 vCPUs (AMD EPYC, Intel Xeon).", "r²SCAN relaxation, 127 runs (168 atoms): 443 to 2,405 s each on 16 vCPUs (AMD EPYC, Intel Xeon).", "HSE06 single point, 4 runs (168 atoms): 873 to 1,854 s each on 16 vCPUs (AMD EPYC, Intel Xeon)."]}